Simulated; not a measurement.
{"formula": "MnNi3Al4", "space_group": "P4/mmm", "property": "electric field gradients and quadrupole couplings", "method": {"name": "r²SCAN", "program": "our DFT code", "known_error": "In our tests on 74 crystals, none a known magnet or with a U, 83 quadrupole couplings lay typically 10% from the measured ones, but small ones can be far off, and in four salts with nearly degenerate d orbitals Fe's Mössbauer splittings were mostly 1.6 to 3 times too large."}, "notes": ["The gradients are for atoms at rest. Vzz is the tensor's principal value of largest size. A coupling is the size of eQVzz/h, for the isotope's tabulated quadrupole moment Q (Stone, IAEA, INDC(NDS)-0833, 2021). A site's number counts its element's sites in the structure's order.", "The gradients are those of the magnetic state, whose order, uneven filling of the orbitals or slight distortion can give a site a gradient or an asymmetry that the structure's symmetry forbids. Where it makes a site's atoms differ, the largest is given. An NQR line leaves out the hyperfine field of that order, which would split it.", "The remaining notes are on the crystal's structure and ground state.", "r²SCAN can give a metal moments that are too large, or that the real one lacks, and can choose the wrong order."], "caution": "Some of these results are doubtful; see the notes after them.", "structure": {"cell": {"a": 2.836, "c": 12.178}, "sites": [["Mn", "1a", 0, 0, 0], ["Ni", "1b", 0, 0, 0.5], ["Ni", "2g", 0, 0, 0.2621], ["Al", "2h", 0.5, 0.5, 0.1419], ["Al", "2h", 0.5, 0.5, 0.381]], "relaxed_in": "r²SCAN", "starting_structure": "a guess, made by putting other elements into another crystal's structure, and relaxing or resizing it with learned potentials"}, "values": {"sites": {"Mn": {"Vzz_1e21_V_per_m2": 3.65, "asymmetry": 0.0, "isotope": "55Mn", "quadrupole_coupling_size_MHz": 29.1, "highest_NQR_line_MHz": 8.74}, "Ni1": {"Vzz_1e21_V_per_m2": null}, "Ni2": {"Vzz_1e21_V_per_m2": 0.72, "asymmetry": 0.0, "isotope": "61Ni", "quadrupole_coupling_size_MHz": 2.83, "highest_NQR_line_MHz": 1.41}, "Al1": {"Vzz_1e21_V_per_m2": -0.38, "asymmetry": 0.0, "Vzz_axis": "along c", "isotope": "27Al", "quadrupole_coupling_size_MHz": 1.34, "highest_NQR_line_MHz": 0.402}, "Al2": {"Vzz_1e21_V_per_m2": 0.1, "asymmetry": 0.0, "Vzz_axis": "along c", "isotope": "27Al", "quadrupole_coupling_size_MHz": 0.35, "highest_NQR_line_MHz": 0.105}}}, "ground_state": {"method": "r²SCAN", "program": "our DFT code", "energy_above_hull_meV_per_atom": 7, "magnetic_order": "antiferromagnetic", "kind_of_order_is_decided_in_this_method": false}, "notes_on_the_results": {"notes": ["In 10²¹ V/m², Vzz comes out as +0.33 (asymmetry 0.00) at Ni1. That isn't given as a value, since it changes much with the k-points.", "At Al1, a coarser mesh of k-points changes the gradient by 6%.", "At Al2, a coarser mesh of k-points changes the gradient by 12%.", "By Löwdin's projections, Al1's p orbital along the axis of Vzz holds 0.87 electrons, and the two across it 0.82 each on average; Al2's p orbital along the axis of Vzz holds 0.82 electrons, and the two across it 0.82 each on average. These counts move charge from anions to cations, so they compare only between sites with like neighbours, and to about 0.03 electron. In our tests an imbalance of under 0.2 electron followed the gradient poorly.", "The gradient at Ni2 is less sure than the known error says. In our repeats of gradients over 0.3 × 10²¹ V/m² that passed our other checks, our DFT code's and VASP's sizes differed by over a quarter at 17 of 48 sites of Ni and 12 of 44 of Ir, against 4% of all others.", "At Mn and Ni2, a coarser mesh of k-points may change the gradient by up to a quarter, or by 0.04 × 10²¹ V/m² where it is small.", "The remaining notes are on the crystal's structure and ground state.", "The magnetic order is undecided, since the lowest states are too close to rank with confidence."]}, "run_times": {"this_property": ["Our DFT code, r²SCAN single point with electric field gradients, 2 runs (16 atoms, spin-polarised): 20 s (450 k-points) and 34 s (968 k-points) on 16 vCPUs (AMD EPYC).", "Our DFT code, r²SCAN single point (16 atoms, 576 k-points, spin-polarised): 17 s on 16 vCPUs (AMD EPYC).", "Together these used 19 vCPU-minutes."]}}